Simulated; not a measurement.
{"formula": "ZrBr2Cl6", "space_group": "C2/c", "property": "refractive index and optical absorption", "method": {"name": "r²SCAN+rVV10 by independent particles, moved to HSE06's gap, without excitons, local fields, phonons or spin–orbit coupling", "program": "dft", "known_error": "In our tests on 54 crystals with direct gaps over 1.2 eV, it missed the refractive index measured below the gap by 3% on average, while Abbe numbers were about a quarter too high, and absorption near the edge was often only half the measured."}, "notes": ["Local fields would lower the index and the absorption most for light polarised perpendicular to its chains.", "The onsets share the error of HSE06's gap. In our tests on 150 semiconductors to which it gave 1 to 4 eV, HSE06 missed the measured gap by 0.3 eV on average, and was up to about 1 eV too narrow in ionic ones.", "The remaining notes are on the crystal's structure and ground state.", "The gap of a halide in r²SCAN+rVV10 is typically 25 to 35% too narrow, by our tests."], "values": {"refractive_index_at_long_wavelengths": 1.98, "electronic_permittivity": 3.92, "refractive_index_at_589_nm": 2.06, "refractive_index_at_589_nm_by_polarisation": {"nearly perpendicular to the bc plane": 1.79, "along b": 2.14, "at 3° from c": 2.22}, "birefringence_at_long_wavelengths": 0.362, "birefringence_at_589_nm": 0.43, "abbe_number": 16, "onset_of_direct_absorption_at_1_per_μm_eV": 3.77, "onset_above_band_gap_eV": 0.35, "onset_of_direct_absorption_at_10_per_μm_eV": 3.91, "direct_absorption_at_589_nm_per_μm": 0, "efficiency_of_an_ideal_solar_cell_0.5_μm_thick_by_direct_absorption_percent": 0.7}, "structure": {"cell": {"a": 14.327, "b": 11.946, "c": 6.844, "beta": 115.12}, "sites": [["Zr", "4e", 0, 0.0922, 0.25], ["Br", "8f", 0.1338, 0.4996, 0.5007], ["Cl", "8f", 0.0989, 0.0716, 0.6572], ["Cl", "8f", 0.1239, 0.2181, 0.2496], ["Cl", "8f", 0.1338, 0.3611, 0.7555]], "relaxed_in": "r²SCAN+rVV10", "starting_structure": "a calculated one from the Alexandria database"}, "ground_state": {"method": "r²SCAN+rVV10", "program": "dft", "energy_above_hull_meV_per_atom": 38, "magnetic_order": "none"}, "notes_on_the_results": {"notes": ["Every transition is moved up by 0.95 eV, which makes the least direct gap 3.48 eV, as in HSE06. The band gap in HSE06 is 3.42 eV, and without phonons nothing is absorbed between the two.", "The transition across r²SCAN+rVV10's least direct gap, at Γ, is weak: its Kane energy 2|p|²/m is 0.03 eV, as a mean over polarisations. The first transition at that point whose mean Kane energy is 1 eV or more lies 1.87 eV higher.", "Some polarisation reaches 1 per μm at 3.55 eV, and at 3.90 eV all of them do, a spread of 0.36 eV. The first polarisation lies at 48° from c and the last perpendicular to the bc plane, 44° apart.", "Up to 10 eV, the mean ε₂, smoothed by 0.1 eV, has 5 peaks, of which the lowest in energy and the most prominent are 2.5 at 4.1 eV, 8.7 at 6.0 eV, 2.4 at 8.2 eV and 2.4 at 9.5 eV."]}, "run_times": {"this_property": ["HSE06 single point with band energies (18 atoms, 24 k-points, bands at 4 k-points): 39 s on 32 vCPUs (Intel Xeon).", "r²SCAN+rVV10 single point with independent-particle optics (18 atoms, 32 k-points, 16-point k-mesh for the optics, 172 bands, k·p interpolation between the k-points): 2.4 min on 4 vCPUs (Intel Xeon).", "r²SCAN+rVV10 single point with independent-particle optics (18 atoms, 32 k-points, 1 k-point for the optics, 50 empty bands): 84 s on 4 vCPUs (Intel Xeon).", "Together these used 36 vCPU-minutes."]}}